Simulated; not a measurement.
{"formula": "RbH", "space_group": "Fm-3m", "property": "relaxed structure and ground state", "method": {"name": "revPBE+D3", "program": "dft", "in_general": "The crystal is relaxed with density functional theory in a plane-wave PAW code, using revPBE+D3, with spin. That is revPBE, a GGA functional, with the D3(BJ) correction for dispersion forces. DFT starts from a learned potential's guess (PET-MAD or PET-OMat) where that lies near the starting structure, and from the starting structure too where the guess goes far. A few collinear magnetic orders are tried wherever a moment survives, and the relaxation keeps the starting symmetry unless such an order lowers it. All this is at 0 K, for perfectly ordered crystals, without zero-point energy, spin–orbit coupling or a Hubbard U."}, "values": {"volume_Å3_per_atom": 26.86, "density_g_per_cm3": 2.67, "formation_energy_eV_per_atom": -0.228, "band_gap_eV": 3.13, "least_direct_gap_eV": 3.13, "magnetic_order": "none"}, "structure": {"cell": {"a": 5.99}, "sites": [["Rb", "4a", 0, 0, 0], ["H", "4b", 0.5, 0.5, 0.5]], "relaxed_in": "revPBE+D3", "starting_structure": "a measured one, of the deuterated compound, from the Crystallography Open Database", "before_relaxation": {"space_group": "Fm-3m", "cell": {"a": 6.026}, "sites": [["Rb", "4a", 0, 0, 0], ["H", "4b", 0.5, 0.5, 0.5]]}}, "measured": ["Measured at 298 K: a = 6.026 Å (Fahlquist et al., Journal of the American Chemical Society, 2011; COD 4106785). That crystal had deuterium in place of hydrogen. The relaxed volume is 1.8% smaller."], "notes_on_the_results": {"notes": ["Relaxed RbH: space group Fm-3m, 2 atoms in the primitive cell, 26.86 Å³ per atom, 2.67 g/cm³", "Neighbours: Rb has 6 H at 2.99 Å [RbH₆ octahedron]. H has 6 Rb at 2.99 Å.", "Formation energy: −0.228 eV per atom, from bcc Rb (space group Im-3m) and H₂ molecules.", "Magnetism: no moments survive from a start with parallel spins.", "Band gap (revPBE+D3): 3.13 eV, direct, at L."]}, "run_times": {"this_calculation": ["revPBE+D3 single point (2 atoms, 6×6×6 k-mesh, spin-polarised): 4 s on 4 vCPUs (Intel Xeon).", "revPBE+D3 relaxation, 2 runs (2 atoms): 4 s (6×6×6 k-mesh, 4 steps) and 4 s (9×9×9 k-mesh, 2 steps) on 4 vCPUs (Intel Xeon).", "revPBE+D3 single point with band energies, 2 runs (2 atoms, 6×6×6 k-mesh): 3 s (bands at 47 k-points) and 3 s (bands at 3 k-points) on 4 vCPUs (Intel Xeon).", "s-dftd3, D3 dispersion energies at several volumes (2 atoms): 1 s on 4 vCPUs (AMD EPYC).", "Together these used 76 vCPU-seconds."]}}